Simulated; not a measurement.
{"formula": "Na3P3O6N3H3·H2O", "space_group": "C2", "property": "refractive index and optical absorption", "method": {"name": "r²SCAN by independent particles, moved to HSE06's gap, without excitons, local fields, phonons or spin–orbit coupling", "program": "dft", "known_error": "In our tests on 54 crystals with direct gaps over 1.2 eV, it missed the refractive index measured below the gap by 3% on average, while Abbe numbers were about a quarter too high, and absorption near the edge was often only half the measured."}, "notes": ["The onsets share the error of HSE06's gap. In our tests on 19 crystals other than halides to which it gave over 6 eV, HSE06 missed the measured gap, mostly an edge of absorption, by 0.65 eV on average, and was usually too narrow.", "The remaining notes are on the crystal's structure and ground state.", "The gap in r²SCAN is typically 20 to 30% too narrow, by our tests."], "values": {"refractive_index_at_long_wavelengths": 1.58, "electronic_permittivity": 2.49, "refractive_index_at_589_nm": 1.59, "refractive_index_at_589_nm_by_polarisation": {"at 41° from c": 1.58, "along b": 1.58, "at 27° from a": 1.61}, "birefringence_at_long_wavelengths": 0.023, "birefringence_at_589_nm": 0.023, "abbe_number": 72, "onset_of_direct_absorption_at_1_per_μm_eV": 7.84, "onset_above_band_gap_eV": 1.27, "onset_of_direct_absorption_at_10_per_μm_eV": 8.5, "direct_absorption_at_589_nm_per_μm": 0, "efficiency_of_an_ideal_solar_cell_0.5_μm_thick_by_direct_absorption_percent": 0.0}, "structure": {"cell": {"a": 9.814, "b": 12.214, "c": 7.627, "beta": 104.12}, "sites": [["Na", "2a", 0, 0, 0], ["Na", "2a", 0, 0.3001, 0], ["Na", "4c", 0.12, 0.1569, 0.3839], ["Na", "4c", 0.2244, 0.4468, 0.4306], ["P", "4c", 0.1386, 0.5338, 0.8076], ["P", "4c", 0.1451, 0.7758, 0.8291], ["P", "4c", 0.2293, 0.1463, 0.8431], ["O", "2b", 0, 0.3017, 0.5], ["O", "2b", 0, 0.9911, 0.5], ["O", "4c", 0.0186, 0.4523, 0.7657], ["O", "4c", 0.032, 0.8619, 0.792], ["O", "4c", 0.0787, 0.1488, 0.8541], ["O", "4c", 0.224, 0.2937, 0.2368], ["O", "4c", 0.2355, 0.6353, 0.3368], ["O", "4c", 0.2363, 0.0143, 0.2687], ["N", "4c", 0.0708, 0.6575, 0.7418], ["N", "4c", 0.192, 0.7593, 0.0551], ["N", "4c", 0.1916, 0.5385, 0.0345], ["H", "4c", 0.0101, 0.9427, 0.6059], ["H", "4c", 0.0226, 0.3506, 0.6052], ["H", "4c", 0.0368, 0.6585, 0.2972], ["H", "4c", 0.1246, 0.7958, 0.1207], ["H", "4c", 0.1168, 0.507, 0.0929]], "relaxed_in": "r²SCAN", "starting_structure": "a measured one from the Crystallography Open Database"}, "ground_state": {"method": "r²SCAN", "program": "dft", "energy_above_hull_meV_per_atom": 27, "magnetic_order": "none"}, "notes_on_the_results": {"notes": ["Every transition is moved up by 1.07 eV, which makes the least direct gap 6.69 eV, as in HSE06. The band gap in HSE06 is 6.57 eV, and without phonons nothing is absorbed between the two.", "The transition across r²SCAN's least direct gap, at Γ, is weak: its Kane energy 2|p|²/m is 0.04 eV, as a mean over polarisations. The first transition at that point whose mean Kane energy is 1 eV or more lies 1.29 eV higher.", "Direct absorption that is under 1 per μm, but can still matter in a thick piece, begins at the least direct gap of 6.69 eV.", "Some polarisation reaches 1 per μm at 7.75 eV, and at 7.94 eV all of them do, a spread of 0.19 eV. The first polarisation lies along b and the last at 36° from a, 90° apart.", "Up to 14 eV, the mean ε₂, smoothed, has a peak of 3.2 at 11.3 eV."]}, "run_times": {"this_property": ["HSE06 single point with band energies (42 atoms, 12 k-points, bands at 3 k-points): 48 s on 16 vCPUs (AMD EPYC).", "r²SCAN single point with independent-particle optics, 2 runs (42 atoms, 40 k-points): 26 s (1 k-point for the optics, 76 empty bands) and 5.0 min (112 empty bands) on 16 vCPUs (AMD EPYC).", "Together these used 1.7 vCPU-hours."]}}